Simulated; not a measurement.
{"formula": "Mg2GeTe4", "space_group": "Pnma", "property": "refractive index and optical absorption", "method": {"name": "r²SCAN+rVV10 by independent particles, moved to HSE06's gap, without excitons, local fields, phonons or spin–orbit coupling", "program": "dft", "known_error": "In our tests on 54 crystals with direct gaps over 1.2 eV, it missed the refractive index measured below the gap by 3% on average, while Abbe numbers were about a quarter too high, and absorption near the edge was often only half the measured."}, "notes": ["If p, d or f levels of Te form a band edge, spin–orbit coupling mixes them, which can brighten a weak or forbidden transition, though not one that parity forbids, and can shrink the spread between polarisations.", "The onsets share the error of HSE06's gap. In our tests on 150 semiconductors to which it gave 1 to 4 eV, HSE06 missed the measured gap by 0.3 eV on average, and was up to about 1 eV too narrow in ionic ones.", "Coordinates of k are in the reciprocal axes of the conventional cell.", "The remaining notes are on the crystal's structure and ground state.", "Without spin–orbit coupling, a narrow gap in r²SCAN+rVV10 of a compound of Sb, Te, Hg or Tl can be too wide as well as too narrow.", "With spin–orbit coupling a gap in r²SCAN+rVV10 is usually too narrow, so it needn't be nearer the real one than the gap without."], "caution": "Some of these results are doubtful; see the notes after them.", "structure": {"cell": {"a": 14.565, "b": 8.472, "c": 6.865}, "sites": [["Mg", "4a", 0, 0, 0], ["Mg", "4c", 0.232, 0.25, 0.498], ["Ge", "4c", 0.413, 0.25, 0.9084], ["Te", "4c", 0.0746, 0.25, 0.7521], ["Te", "4c", 0.4077, 0.25, 0.282], ["Te", "8d", 0.1695, 0.512, 0.2431]], "relaxed_in": "r²SCAN+rVV10", "starting_structure": "a guess, made by putting other elements into another crystal's structure, and relaxing or resizing it with learned potentials"}, "values": {"refractive_index_at_long_wavelengths": 2.89, "electronic_permittivity": 8.38, "refractive_index_at_589_nm": 3.44, "refractive_index_at_589_nm_by_polarisation": {"along a": 3.3, "along b": 3.2, "along c": 3.82}, "birefringence_at_long_wavelengths": 0.233, "birefringence_at_589_nm": 0.619, "abbe_number": null, "onset_of_direct_absorption_at_1_per_μm_eV": 1.73, "onset_above_band_gap_eV": 0.61, "onset_of_direct_absorption_at_10_per_μm_eV": 2.25, "direct_absorption_at_589_nm_per_μm": 7.9, "efficiency_of_an_ideal_solar_cell_0.5_μm_thick_by_direct_absorption_percent": 17.6}, "ground_state": {"method": "r²SCAN+rVV10", "program": "dft", "energy_above_hull_meV_per_atom": 26, "magnetic_order": "none"}, "notes_on_the_results": {"notes": ["Every transition is moved up by 0.42 eV, which makes the least direct gap 1.24 eV, as in HSE06. The band gap in HSE06 is 1.12 eV, and without phonons nothing is absorbed between the two.", "The transition across r²SCAN+rVV10's least direct gap, at a point near k = (0, 0, 0.3), is forbidden or nearly so: its Kane energy 2|p|²/m is under 0.01 eV. The first transition at that point whose mean Kane energy is 1 eV or more lies 1.76 eV higher.", "Direct absorption that is under 1 per μm, but can still matter in a thick piece, begins at the least direct gap of 1.24 eV.", "Some polarisation reaches 1 per μm at 1.68 eV, and at 1.83 eV all of them do, a spread of 0.15 eV. By axis, it is first reached at 1.75 eV along a, 1.68 eV along b and 1.83 eV along c.", "Up to 8 eV, the mean ε₂, smoothed by 0.1 eV, has a peak of 12 at 4.7 eV.", "Light of 589 nm lies above the direct gap, so the index there is the real part of a complex one, which we haven't tested and which can change fast with the wavelength. The mean index rises by 0.0067 from 656 to 486 nm, for an Abbe number of 362.3, which doesn't count, since the crystal absorbs at or near those wavelengths.", "Sunlight (AM1.5G) offers 43.9 mA/cm² above the band gap of 1.12 eV, of which a film 500 nm thick on a mirror, with no reflection at its front, absorbs 23.7 by direct transitions. With only the radiative loss of a perfect absorber with that gap, a film's efficiency would be 17.6%.", "Spin–orbit coupling, which is left out, narrows the least direct gap by 0.22 eV, and may move the onsets by as much. The absorption at 589 nm could then be much stronger.", "The remaining notes are on the crystal's structure and ground state.", "The ground state's band edges weren't searched for again with spin–orbit coupling, so its gap with that may be too wide."]}, "run_times": {"this_property": ["HSE06 single point with band energies (28 atoms, 8 k-points, bands at 4 k-points): 59 s on 32 vCPUs (Intel Xeon).", "r²SCAN+rVV10 single point with independent-particle optics (28 atoms, 48 k-points, 24-point k-mesh for the optics, 344 bands, k·p interpolation between the k-points): 2.2 min on 16 vCPUs (Intel Xeon).", "r²SCAN+rVV10 single point with independent-particle optics (28 atoms, 48 k-points, 1 k-point for the optics, 44 empty bands): 67 s on 16 vCPUs (Intel Xeon).", "Together these used 84 vCPU-minutes."]}}